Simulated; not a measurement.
{"title": "The residual resistivity of MoSi2 (C11b) with Mo on sites of Si, 12.2 for each 100 of all its sites, which is 18% of its Si sites", "composition, at.%": {"Mo": 45.5, "Si": 54.5}, "the perfect crystal": "MoSi2 (C11b), I4/mmm (139)", "series": ["The residual resistivity of MoSi2 (C11b) with Mo on sites of Si", "The residual resistivity of MoSi2 (C11b) with defects, about 12 for each 100 of all the crystal's sites", "The residual resistivity of silicides with the other element on sites of Si, about 12 for each 100 of all the crystal's sites"], "method": "The Kubo–Greenwood formula, summed by our own script on the levels and velocities of plane-wave PAW DFT in VASP 6.6.1, in PBEsol, r²SCAN and LDA, all on structures that PBEsol relaxed at 400 eV on 2×2×2 k-points. Each method has one self-consistent run on each cell, on 8 other inequivalent k-points, at 400 eV, with a Gaussian smearing of 0.1 eV and the PBE PAW datasets Si and Mo. The moments are collinear and began parallel, but were free to turn over, and no other magnetic order was tried. Each spin's resistivity is fitted alone, and the two are combined in parallel, as if no spin flipped. PBEsol comes first, since r²SCAN tends to overestimate metals' moments. Since weak moments are easily lost, each run's charge first settled without spin, and moments of 1.2 μB on each Mo then had 20 steps of plain mixing, before Pulay's. The atoms' relaxation had no spin. The perfect crystal was run without spin. A periodic cell conducts perfectly by itself, so each one's conductivity, as a mean over directions, was summed with an added scattering rate η of 0.1 to 0.5 eV (a Lorentzian's half width), and fitted to 1/(ρ + aη) + cη. The result is the cells' mean ρ, and the extrapolation is our own. The atoms are at rest, so it leaves out phonons, as well as grain boundaries, surfaces, spin–orbit coupling and localisation beyond the cell.", "structures found by": "Three supercells of different shapes each had 63 Mo and 126 Si sites. In each, 23 random Si atoms were replaced by Mo. Each cell was shaken and relaxed on the learned potential PET-MAD, and PBEsol then relaxed its atoms and its cell. The disorder is frozen in, and wasn't annealed. We didn't calculate whether the crystal would hold so much, or would hold it in this form, so a real film may instead have other defects, clusters or a second phase.", "our tests": "We compared about 680 of our results with about 3 defects for each 100 sites, in PBEsol, with the dilute limit by another method and program, which they needn't match exactly. In hosts with ample carriers, about 530 defects with no spin gave a median of 0.99 times that limit, with four fifths between 0.78 and 1.22 times, and all between 0.3 and 2.5. Another 70 weak scatterers, whose limit is under 5 µΩ·cm, gave 0.8 to 2.3 times, and 34 that were run with spin 0.2 to 1.9. In semimetals and other hosts with few carriers, 46 gave 0.1 to 3.3 times. That leaves out the cases that we call unresolved and ten whose guests lay in another place, and no larger amount was compared. The functionals share these errors, so their spread is no bound on them.", "lab check": "This method narrowly passed its lab check on crystals. r²SCAN (or PBEsol, for three with moments) was off by a factor of 1.32 on average, where our limit for passing is 1.35, against the measured residual resistivities of 21 crystals with 2 to 26% of vacancies or solutes. It gave 0.6 to 1.3 times the measured value, but 3.5 times for one nitride whose perfect crystal is unstable. It put in the right order all ten pairs that differ only in amount, and whose measured values differ by over 20%. None had interstitials or exchanged atoms, and none was of NiAl, TiN, Ru, Mo, Rh or Ir.", "doubts": ["Some of these results are doubtful; see the notes after them."], "results": {"PBEsol": {"the residual resistivity, in µΩ·cm": 317, "the same from each cell alone, µΩ·cm": [317, 310, 325], "the same from η of 0.2 to 0.6 eV, µΩ·cm": 308, "the same for each spin alone, along the starting moments and against them, as a mean over the cells with spin, µΩ·cm": [630, 630], "the same for the perfect crystal, which should give zero, µΩ·cm": 3.2, "states at the Fermi level, per eV and atom": 0.36, "the perfect crystal's states there": 0.081, "mean and largest size of an atom's moment, μB": [0.0, 0.0], "each cell's net moment and the sum of its atoms' moments' sizes, μB": [[0.0, 0.0], [0.0, 0.0], [0.0, 0.0]]}, "r²SCAN": {"the residual resistivity, in µΩ·cm": 345, "the same from each cell alone, µΩ·cm": [345, 340, 350], "the same from η of 0.2 to 0.6 eV, µΩ·cm": 335, "the same for each spin alone, along the starting moments and against them, as a mean over the cells with spin, µΩ·cm": [690, 690], "the same for the perfect crystal, which should give zero, µΩ·cm": 3.7, "states at the Fermi level, per eV and atom": 0.33, "the perfect crystal's states there": 0.068, "mean and largest size of an atom's moment, μB": [0.0, 0.0], "each cell's net moment and the sum of its atoms' moments' sizes, μB": [[0.0, 0.0], [0.0, 0.0], [0.0, 0.0]]}, "LDA": {"the residual resistivity, in µΩ·cm": 313, "the same from each cell alone, µΩ·cm": [312, 306, 322], "the same from η of 0.2 to 0.6 eV, µΩ·cm": 304, "the same for each spin alone, along the starting moments and against them, as a mean over the cells with spin, µΩ·cm": [630, 630], "the same for the perfect crystal, which should give zero, µΩ·cm": 3.1, "states at the Fermi level, per eV and atom": 0.37, "the perfect crystal's states there": 0.082, "mean and largest size of an atom's moment, μB": [0.0, 0.0], "each cell's net moment and the sum of its atoms' moments' sizes, μB": [[0.0, 0.0], [0.0, 0.0], [0.0, 0.0]]}}, "the methods' range, as % of their mean": 10, "the resistivity over the number of defects for each 100 of all the sites, µΩ·cm": {"PBEsol": 26, "r²SCAN": 28, "LDA": 26}, "each element's rough share of the states at the Fermi level within the atoms' spheres, in PBEsol, %": {"Mo": 91, "Si": 9}, "the relaxed cells, in PBEsol": {"density, g/cm³": 7.08, "the perfect crystal's density, g/cm³": 6.35, "swelling over the perfect crystal with as many sites, % by volume (unsure by 0.5 points or more)": 4.2, "the largest principal strain of any cell against the perfect crystal, at equal volumes, % (unsure by up to 2 points)": 3.3, "rms move of the atoms from their sites, Å": 0.18, "shortest and typical distance from an atom of the first element to the nearest of the second, Å": {"Mo–Mo": [2.39, 2.66], "Mo–Si": [2.43, 2.55], "Si–Si": [2.49, 2.61]}}, "the first cell": {"vectors, Å": [[-11.206, 4.776, 4.102], [6.372, 9.495, 8.184], [1.591, 7.922, -12.287]], "atoms, Å": [["Si", 1.61, 7.9, -6.82], ["Si", -1.68, 11.09, -9.47], ["Si", 0.01, 6.32, -5.37], ["Si", 0.0, 6.28, -2.75], ["Si", 1.85, 11.07, -9.46], ["Si", 1.51, 11.13, -6.78], ["Si", 1.68, 4.7, -1.34], ["Si", -6.44, 12.7, -5.42], ["Si", -6.42, 12.69, -2.76], ["Si", -6.39, 6.33, 2.76], ["Si", -6.45, 6.42, 5.47], ["Si", -4.88, 7.87, -1.22], ["Si", -4.82, 7.95, 1.39], ["Si", -3.24, 9.54, -5.4], ["Si", -3.22, 12.7, -5.45], ["Si", -3.25, 12.7, -2.8], ["Si", -3.16, 6.36, 2.74], ["Si", -3.25, 6.44, 5.47], ["Si", -1.57, 7.94, -1.32], ["Si", -1.59, 7.99, 1.37], ["Si", 0.04, 9.45, -5.37], ["Si", -0.02, 9.57, -2.76], ["Si", -0.08, 12.77, -5.41], ["Si", 0.02, 12.78, -2.83], ["Si", -0.01, 6.42, 2.78], ["Si", -0.1, 6.44, 5.49], ["Si", 1.58, 7.94, -1.46], ["Si", 3.17, 9.5, -5.49], ["Si", 3.21, 9.59, -2.88], ["Si", 3.1, 12.71, -5.44], ["Si", 3.06, 6.34, 2.9], ["Si", 4.73, 14.26, -6.81], ["Si", -8.01, 11.11, -1.34], ["Si", -8.01, 11.12, 1.28], ["Si", -6.45, 15.87, -2.8], ["Si", -6.39, 9.52, 2.67], ["Si", -6.47, 9.57, 5.36], ["Si", -4.8, 11.11, -1.37], ["Si", -4.84, 11.12, 1.26], ["Si", -4.88, 7.98, 6.81], ["Si", -3.26, 15.88, -2.79], ["Si", -3.26, 9.55, 2.69], ["Si", -3.25, 9.59, 5.42], ["Si", -1.68, 11.07, -1.46], ["Si", -1.62, 11.2, 1.25], ["Si", -1.67, 8.0, 6.81], ["Si", 0.0, 15.81, -2.77], ["Si", 0.09, 9.55, 2.75], ["Si", 1.64, 11.2, -1.48], ["Si", 1.81, 10.81, 1.31], ["Si", 1.5, 8.03, 6.83], ["Si", 3.27, 9.45, 5.5], ["Si", 4.77, 11.26, -1.28], ["Si", 4.89, 7.93, 6.81], ["Si", 6.26, 15.66, -2.86], ["Si", -6.42, 12.74, 2.53], ["Si", -6.54, 12.83, 5.16], ["Si", -4.83, 14.29, -1.44], ["Si", -4.84, 14.39, 1.21], ["Si", -4.8, 17.43, -1.39], ["Si", -4.85, 11.19, 6.84], ["Si", -3.25, 18.96, -2.7], ["Si", -3.35, 12.77, 2.58], ["Si", -3.34, 12.82, 5.14], ["Si", -1.65, 14.29, -1.4], ["Si", -1.62, 17.42, -1.39], ["Si", -1.75, 17.47, 1.3], ["Si", -1.72, 11.27, 6.94], ["Si", 0.0, 18.95, -2.66], ["Si", -0.08, 12.64, 5.31], ["Si", 1.42, 14.25, 1.32], ["Si", 1.62, 17.25, -1.32], ["Si", 1.5, 17.41, 1.43], ["Si", 1.68, 11.04, 6.88], ["Si", 3.26, 18.72, -2.75], ["Si", 3.22, 12.59, 2.81], ["Si", 3.26, 12.71, 5.56], ["Si", 4.73, 14.31, -1.13], ["Si", 4.72, 14.2, 1.52], ["Si", -1.61, 7.93, -6.72], ["Si", 4.89, 11.05, 6.85], ["Si", -1.59, 1.63, 1.34], ["Si", 6.36, 12.61, 2.88], ["Si", -4.79, 14.27, 9.57], ["Si", -3.22, 15.93, 2.67], ["Si", -3.36, 15.72, 5.45], ["Si", -1.56, 20.59, -1.32], ["Si", -8.03, 11.02, -6.85], ["Si", -7.93, 4.72, 1.38], ["Si", -0.15, 15.87, 2.75], ["Si", -0.11, 15.75, 5.5], ["Si", -4.84, 11.11, -6.8], ["Si", -4.81, 4.73, -1.31], ["Si", -4.76, 4.84, 1.37], ["Si", -3.3, 6.32, -5.39], ["Si", -3.23, 6.41, -2.73], ["Si", -9.58, 9.49, -2.66], ["Si", -9.53, 6.32, 2.69], ["Si", -7.92, 14.17, -6.84], ["Si", -8.02, 7.86, -1.33], ["Si", -8.0, 7.91, 1.32], ["Si", -6.5, 9.51, -5.43], ["Si", -6.42, 9.53, -2.7], ["Mo", -11.11, 4.78, 4.11], ["Mo", 1.34, 7.68, -9.67], ["Mo", -3.3, 3.12, 0.08], ["Mo", -1.45, 11.02, -6.8], ["Mo", -1.71, 4.88, -4.14], ["Mo", -1.7, 4.9, -1.23], ["Mo", -1.32, 4.45, 1.52], ["Mo", -0.04, 6.29, -7.87], ["Mo", 0.17, 3.04, -0.09], ["Mo", -9.56, 9.5, 0.0], ["Mo", 1.57, 4.91, 1.37], ["Mo", -6.36, 12.65, -8.21], ["Mo", -6.41, 6.32, 0.01], ["Mo", -4.92, 7.88, -4.12], ["Mo", -3.19, 9.46, -8.03], ["Mo", -3.35, 9.26, -2.73], ["Mo", -3.23, 12.72, -8.1], ["Mo", -3.26, 6.41, 0.15], ["Mo", -1.6, 7.95, -4.07], ["Mo", 0.03, 9.44, -8.13], ["Mo", -0.11, 12.8, -8.08], ["Mo", 0.01, 6.46, -0.03], ["Mo", 1.57, 7.91, -4.11], ["Mo", 1.76, 7.9, 1.37], ["Mo", 3.15, 9.47, -8.15], ["Mo", 3.08, 12.75, -7.95], ["Mo", 3.36, 12.83, -2.74], ["Mo", -7.97, 11.14, 3.83], ["Mo", -8.0, 11.12, -4.04], ["Mo", -7.94, 7.91, 4.02], ["Mo", -8.27, 8.19, 6.73], ["Mo", -6.42, 9.51, 0.0], ["Mo", -4.85, 11.09, -4.11], ["Mo", -4.81, 7.96, 4.08], ["Mo", -3.22, 9.53, -0.02], ["Mo", -1.64, 11.12, -4.12], ["Mo", -1.65, 8.04, 4.08], ["Mo", -0.01, 9.55, -0.05], ["Mo", -0.2, 9.9, 5.46], ["Mo", 1.57, 11.1, -4.14], ["Mo", 1.5, 7.98, 4.28], ["Mo", 3.34, 15.87, -2.75], ["Mo", 3.19, 9.53, -0.34], ["Mo", 3.29, 9.36, 2.77], ["Mo", -6.43, 15.88, -0.2], ["Mo", 4.82, 10.88, 1.45], ["Mo", -6.39, 12.62, 8.38], ["Mo", -6.41, 12.69, -0.1], ["Mo", -4.84, 14.27, -4.11], ["Mo", -6.44, 9.57, 8.16], ["Mo", -4.94, 17.57, 1.39], ["Mo", -4.86, 11.14, 4.03], ["Mo", -3.27, 12.71, -0.09], ["Mo", -1.68, 14.35, -4.12], ["Mo", -1.35, 13.99, 1.37], ["Mo", -3.26, 9.57, 8.16], ["Mo", -1.79, 11.19, 3.92], ["Mo", -0.05, 12.65, -0.3], ["Mo", 0.29, 12.41, 2.65], ["Mo", 1.51, 14.32, -4.21], ["Mo", 1.8, 14.27, -1.4], ["Mo", -0.12, 9.54, 8.12], ["Mo", 1.76, 11.06, 4.28], ["Mo", 3.14, 12.66, 0.21], ["Mo", 4.78, 14.28, -4.33], ["Mo", 3.31, 9.51, 8.04], ["Mo", 4.87, 17.24, -1.3], ["Mo", 4.83, 11.09, 4.24], ["Mo", 6.36, 12.66, 0.24], ["Mo", -0.21, 3.45, -2.58], ["Mo", -4.87, 14.31, 3.77], ["Mo", -4.84, 14.01, 6.79], ["Mo", -3.24, 15.86, -0.12], ["Mo", -3.23, 12.62, 8.43], ["Mo", -1.66, 14.29, 3.98], ["Mo", -1.86, 13.97, 6.76], ["Mo", -0.11, 15.88, 0.03], ["Mo", 0.07, 12.61, 8.35], ["Mo", -4.53, 11.0, -9.55], ["Mo", 1.57, 14.25, 4.23], ["Mo", 3.11, 15.86, 0.29], ["Mo", -3.17, 19.0, -0.15], ["Mo", -3.46, 19.01, 2.77], ["Mo", -3.19, 15.77, 8.25], ["Mo", -1.62, 17.44, 4.18], ["Mo", 0.02, 18.99, 0.01]]}, "notes_on_the_results": {"doubts": ["Above about 300 µΩ·cm, localisation and the functionals' too small gaps matter, so the true value may be far higher.", "The perfect crystal has few or slow carriers, which so few k-points sample poorly, so with few or weak defects the value may be off severalfold.", "A cell changed its shape by 3%, which a film's surroundings might not allow."]}, "run_times": ["relaxations with the learned potential PET-MAD, and not DFT, 4 runs (189 atoms): 33 to 90 s each on 4 vCPUs (AMD EPYC).", "PBEsol relaxation, in VASP, 7 runs (189 atoms): 218 to 3,179 s each on 32 vCPUs (AMD EPYC, Intel Xeon).", "r²SCAN single point with optical matrix elements, in VASP, 6 runs (189 atoms): 730 to 7,557 s each on 32 vCPUs (AMD EPYC, Intel Xeon).", "PBEsol single point with optical matrix elements, in VASP, 6 runs (189 atoms): 649 to 5,051 s each on 32 vCPUs (AMD EPYC).", "LDA single point with optical matrix elements, in VASP, 6 runs (189 atoms): 639 to 3,710 s each on 32 vCPUs (AMD EPYC, Intel Xeon)."]}